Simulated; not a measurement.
{"formula": "LiCdAs", "space_group": "F-43m", "property": "piezoelectric response", "method": {"name": "r²SCAN, from the Berry phases and stresses of strained cells, the Born charges and the vibrations at Γ, at 0 K", "program": "dft", "known_error": "In our tests of r²SCAN on three crystals like wurtzite, d₃₃ was 2 to 20% from the measured one, and a soft crystal's coefficients, or those whose electrons' and atoms' parts largely cancel, can be much further off."}, "notes": ["The coefficients are the independent ones of one domain, in Voigt's notation, with x along a and y in the plane of a and b. e is for a held strain, and d for a free crystal. Both change sign in the inverted crystal."], "caution": "Some of these results are doubtful; see the notes after them.", "values": {"largest_longitudinal_e_C_per_m2": 0.01, "largest_longitudinal_d_pC_per_N": 0.1, "largest_shear_d_pC_per_N": 0.2, "size_of_hydrostatic_d_pC_per_N": 0.0, "largest_longitudinal_g_mV_m_per_N": 0.6, "largest_thickness_coupling_k2_percent": 0.0, "largest_shear_thickness_coupling_k2_percent": 0.0, "largest_clamped_film_e31f_C_per_m2": 0.01, "largest_harvesting_figure_GPa": 0.0, "e_C_per_m2": {"e14": 0.01}, "d_pC_per_N": {"d14": 0.2}, "elastic_constants_GPa": {"C11": 92.0, "C12": 32.9, "C44": 37.2}}, "structure": {"cell": {"a": 6.278}, "sites": [["Li", "4a", 0, 0, 0], ["Cd", "4b", 0.5, 0.5, 0.5], ["As", "4c", 0.25, 0.25, 0.25]], "relaxed_in": "r²SCAN", "starting_structure": "a calculated one from the Materials Project"}, "ground_state": {"method": "r²SCAN", "program": "dft", "energy_above_hull_meV_per_atom": 0, "magnetic_order": "none"}, "notes_on_the_results": {"notes": ["The longitudinal e is largest in size along [111], at +0.01 C/m². Of that, +0.55 comes from the electrons with the atoms held, and −0.54 from the atoms' shifts, to which the vibration at 153 cm⁻¹ (59% As and 41% Cd, by kinetic energy) gives −0.67.", "A plate's most nearly longitudinal thickness vibration has a coupling k² of under 0.1%, however the plate is cut. A shear thickness vibration's k² is under 0.1% in any cut.", "In a film that its substrate holds in the plane, the transverse coefficient e₃₁,f, which is the charge on its faces for a stretch in the plane, is up to 0.01 C/m² in size, with the film's normal along [001]. The harvesting figure e₃₁,f²/ε is under 0.1 GPa.", "In size, the largest longitudinal d is 0.1 pC/N, along [111]. The largest voltage coefficient g of a plate with electrodes on its faces, which is d over the free crystal's permittivity, both along its normal, is 0.6 mV m/N, along [111]. The largest shear coefficient of any cut is 0.2 pC/N in size, with the field along [001], and the shear in the plane normal to the field. The crystal isn't polar, so an equal pressure on all sides gives no polarisation.", "No total e here reaches 0.1 C/m², and two programs' values can differ by 0.02 C/m², so e and the figures that follow from it are rough.", "The remaining notes are on the crystal's structure and ground state.", "Learned potentials relaxed some other structures of this formula and put them higher, and DFT didn't calculate them, so one may still be lower.", "In r²SCAN, a gap as narrow as this crystal's is often half the real one, or less."]}, "run_times": {"this_property": ["r²SCAN DFPT Γ-point phonons, permittivity and Born charges with their ground state (3 atoms, 9×9×9 k-mesh, further k-points of its own for the field's response): 29 s on 4 vCPUs (AMD EPYC).", "r²SCAN single point with Berry-phase polarisation, 3 runs (3 atoms, 26×26×26 k-mesh): 1.9 to 4.8 min each on 16 vCPUs (Intel Xeon), summing to 11 min.", "Together these used 3.0 vCPU-hours."]}}